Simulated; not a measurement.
{"formula": "GaPCl", "space_group": "R-3m", "property": "effective masses", "method": {"name": "r²SCAN+rVV10 without spin–orbit coupling or phonons, as the bare bands' conductivity masses, averaged over each edge's carriers at 300 K", "program": "The DFT code and BoltzTraP2 26.3.1", "known_error": "In our tests against HSE06 with spin–orbit coupling, r²SCAN's mean masses were 8% off for the electrons of 12 semiconductors and 13% off for the holes of nine, which were mostly too light."}, "notes": ["A carrier's mass is the harmonic mean over directions.", "The distance to the next band is the least at one k-point, among the states within 0.1 eV of the edge.", "Spin–orbit coupling splits a degenerate valence top, and can make the holes' density-of-states mass lighter.", "Values are capped at 50 mₑ. A heavier mass is only rough, and the interpolation's noise can make it far too light.", "Coordinates of k are in the reciprocal axes of the conventional cell.", "The remaining notes are on the crystal's structure and ground state.", "The gap in r²SCAN+rVV10 is typically 20 to 30% too narrow, by our tests."], "values": {"electron_mass_mₑ": 0.24, "electron_masses_by_direction_mₑ": {"in the ab plane": 0.16, "along c": "over 50"}, "electron_density_of_states_mass_mₑ": 0.73, "effective_density_of_conduction_states_at_300_K_per_cm3": 1.6e+19, "conduction_bottom_at": "zone-boundary point k = (0, 0, 1.5)", "distance_to_the_next_conduction_band_eV": 1.06, "hole_mass_mₑ": 0.78, "hole_masses_by_direction_mₑ": {"in the ab plane": 0.53, "along c": 15}, "hole_density_of_states_mass_mₑ": 1.9, "effective_density_of_valence_states_at_300_K_per_cm3": 6.4e+19, "valence_top_at": "zone-boundary point k = (0, 0, 1.5)", "distance_to_the_next_valence_band_eV": 0.0}, "structure": {"cell": {"a": 3.881, "c": 32.552}, "sites": [["Ga", "6c", 0, 0, 0.2248], ["P", "6c", 0, 0, 0.4662], ["Cl", "6c", 0, 0, 0.2901]], "relaxed_in": "r²SCAN+rVV10", "starting_structure": "a calculated one from the Alexandria database"}, "ground_state": {"method": "r²SCAN+rVV10", "program": "dft", "energy_above_hull_meV_per_atom": 36, "magnetic_order": "none"}, "notes_on_the_results": {"notes": ["Electrons, whose edge lies at the zone-boundary point k = (0, 0, 1.5): 0.16 mₑ in the ab plane and 18000 along c, with a harmonic mean of 0.24. Their density-of-states mass, with all bands and valleys, is 0.73 mₑ. At the edge's own wavevector, the next band lies 1.14 eV higher. Among the states within 0.1 eV of the edge, that vertical distance falls to about 1.06 eV.", "Two bands meet at the valence top, to within 5 meV.", "The remaining notes are on the crystal's structure and ground state.", "The crystal's relaxation began in space group C2/m with 6 atoms in the primitive cell, and ended within 0.03 Å of the higher symmetry of space group R-3m."]}, "run_times": {"this_property": ["r²SCAN+rVV10 single point with band energies (6 atoms, 72 k-points, bands at 102 k-points): 14 s on 4 vCPUs (Intel Xeon).", "r²SCAN+rVV10 single point with band energies, 4 runs (6 atoms, 72 k-points): from 5 s (bands at 261 k-points) to 9 s (bands at 320 k-points) on 16 vCPUs (Intel Xeon), summing to 27 s.", "BoltzTraP2, band interpolation and Boltzmann transport (6 atoms, 3 bands, 609 irreducible k-points): 6 s on 4 vCPUs (AMD EPYC).", "Together these used 8.5 vCPU-minutes."]}}